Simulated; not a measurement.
{"subject": "Segregation of Cl in place of Al to the Σ3 (112)[1-10] symmetric tilt boundary of NiAl (CsCl type)", "series": ["Guests in place of Al at the Σ3 (112)[1-10] symmetric tilt boundary of NiAl (CsCl type), in which the guest changes", "Cl in place of Al at the grain boundaries of NiAl (CsCl type), in which the boundary changes"], "method": "Plane-wave PAW r²SCAN, at a cutoff of 480 eV, with no spin–orbit coupling, zero-point energy or entropy. The periodic cell has 176 sites and one guest for every 0.80 nm² of the boundary, 9.5 Å from its images. Its size is fixed, and its second boundary, whose atoms are held, is 13.0 Å away. The learned potential PET-MAD proposed forms at the boundary from 33 starts. r²SCAN relaxed 4 of those forms, mostly the likeliest to be lowest. The perfect crystal, in a cell of 128 sites, was searched likewise. Throughout, the perfect crystal included, the guest replaces one Al atom. It may prefer another sort of site, which isn't compared here. A guest beside a vacancy wasn't tried, and a large one may lie lower there. Relaxations ran to 0.015 eV/Å, looser than the program's default, on 5 k-points with a Gaussian smearing of 0.25 eV. Each energy is a single point on 29 k-points, at a smearing of 0.15 eV, with a search for lower electronic states, extrapolated to no smearing. In those the program solves a few k-points and interpolates to the rest, which isn't its default, and the search's trials take a coarser mesh. The other cells' meshes are about as dense. The other methods are such single points on r²SCAN's lowest structures, scaled to their own volume of NiAl: PBEsol (390 eV, lengths × 0.9993) and RPBE (390 eV, lengths × 1.0186). Neighbours are an element's atoms up to 1.25 times as far as its nearest. A segregation energy is a form's energy less that of the guest's lowest form in the perfect crystal, so a negative one means that the boundary binds it. Whether the guest would dissolve or precipitate isn't tested.", "known_errors": "In our tests on 6 cases in conducting compounds, twice the area moved the lowest segregation energy by 0.03 eV on average (3% of the mean size, and at most 0.05 eV), and the change in the work of separation by 0.02 eV on average (2% of the mean size, and at most 0.03 eV). Harder searches on other potentials found a form over 0.05 eV lower, in the bulk or at the boundary, in 1 of 20 random cases, and on the faces in 1 of 20. The wider cells were of NiAl, RuAl and TiN, the searches were in those, ZrN and TaN, and neither had a silicide or an antisite.", "lab_check": "Too few measurements could be compared to pass or fail our segregation energies in conducting compounds. Against the only one, a loosely measured free energy in NiAl, r²SCAN bound the guest too strongly, by 438% of the measured size.", "clean_boundary": {"method": "r²SCAN", "crystal": "CsCl type", "sigma": 3, "disorientation_deg": 60.0, "energy_J_m2": 0.427, "excess_volume_A": 0.12, "work_of_separation_J_m2": 3.9, "roomiest_hole_radius_A": 1.81, "roomiest_hole_radius_in_the_bulk_A": 1.6, "repeat_in_coincidence_cells": 1, "found_by": "A search of 1,011 trials on interatomic potentials, ranked by the learned PET-MAD, varied the grains' slide, the boundary's number of atoms and its repeat, at the crystal's composition. r²SCAN relaxed the lowest candidates, and this is the lowest of those that ended soundly, or the simplest that ties with it."}, "in_the_perfect_crystal": [{"form": "in place of Al", "r²SCAN": {"site_without_the_guest": {"neighbours": "8 Ni at a mean 2.48 Å and 6 Al at a mean 2.86 Å", "Voronoi_volume_A3": 11.7}, "guest_off_that_site_A": 0.5, "guest_to_neighbours_A": {"Ni": [2.34, 2.34, 2.34, 2.34, 2.87, 2.88, 2.88, 2.88], "Al": [2.5, 2.96, 2.96, 2.96, 2.96]}, "guest_Voronoi_volume_A3": 12.8, "largest_move_of_the_host_A": 0.13, "guest_Bader_charge_e": -0.73}}], "at_the_boundary": [{"form": "in place of Al, 1.3 Å from the plane", "such_places_per_nm2": 9.96, "r²SCAN": {"site_without_the_guest": {"neighbours": "7 Ni at a mean 2.48 Å and 6 Al at a mean 2.82 Å", "Voronoi_volume_A3": 12.1}, "guest_off_that_site_A": 0.48, "guest_to_neighbours_A": {"Ni": [2.32, 2.32, 2.35, 2.57, 2.88], "Al": [2.51, 2.56, 2.84, 3.07, 3.08]}, "guest_Voronoi_volume_A3": 13.1, "largest_move_of_the_host_A": 0.22, "guest_Bader_charge_e": -0.82, "segregation_energy_eV": -0.75}}, {"form": "in place of Al, on the plane (the roomiest site)", "such_places_per_nm2": 4.98, "r²SCAN": {"site_without_the_guest": {"neighbours": "8 Ni at a mean 2.51 Å and 6 Al at a mean 2.91 Å", "Voronoi_volume_A3": 12.3}, "guest_off_that_site_A": 0.48, "guest_to_neighbours_A": {"Ni": [2.24, 2.29, 2.3, 2.73, 2.74, 2.76, 2.77], "Al": [2.79, 2.81, 3.03, 3.04, 3.31, 3.32]}, "guest_Voronoi_volume_A3": 13.2, "largest_move_of_the_host_A": 0.16, "guest_Bader_charge_e": -0.65, "segregation_energy_eV": -0.56}}, {"form": "in place of Al, 2.4 Å from the plane (the tightest site)", "such_places_per_nm2": 9.96, "r²SCAN": {"site_without_the_guest": {"neighbours": "8 Ni at a mean 2.48 Å and 6 Al at a mean 2.86 Å", "Voronoi_volume_A3": 11.7}, "guest_off_that_site_A": 0.44, "guest_to_neighbours_A": {"Ni": [2.3, 2.31, 2.31, 2.39, 2.88, 2.88, 2.88, 2.88], "Al": [2.62, 2.93, 2.93, 2.93, 2.94]}, "guest_Voronoi_volume_A3": 12.8, "largest_move_of_the_host_A": 0.16, "guest_Bader_charge_e": -0.7, "segregation_energy_eV": -0.14}}, {"form": "in place of Al, 3.6 Å from the plane", "such_places_per_nm2": 9.96, "r²SCAN": {"site_without_the_guest": {"neighbours": "8 Ni at a mean 2.48 Å and 6 Al at a mean 2.86 Å", "Voronoi_volume_A3": 11.7}, "guest_off_that_site_A": 0.49, "guest_to_neighbours_A": {"Ni": [2.34, 2.34, 2.35, 2.35, 2.85, 2.88, 2.89, 2.91], "Al": [2.52, 2.93, 2.93, 2.97, 2.97]}, "guest_Voronoi_volume_A3": 12.8, "largest_move_of_the_host_A": 0.16, "guest_Bader_charge_e": -0.73, "segregation_energy_eV": -0.03}}], "lowest_form": {"segregation_energy_eV": {"r²SCAN": -0.75, "PBEsol": -0.69, "RPBE": -0.65}, "agreement": "The methods agree on the sign. In r²SCAN, PBEsol and RPBE the boundary binds the guest. They span 0.10 eV, or 13% of the largest."}, "cohesion": {"method": "The cell is parted at a weak cut, though not the weakest, by 13 Å of vacuum, with a dipole correction, and relaxed. The change in the work of separation is the guest's energy on the faces less that in its lowest form at the boundary (Rice and Wang's measure), so a positive one strengthens it and a negative one embrittles it. This is ideal brittle parting, with no plasticity, and it matters only as far as the guest gathers there. r²SCAN relaxed 3 of the potential's forms on the faces.", "lab_check": "Too few measurements could be compared to pass or fail our changes to cohesion in conducting compounds. r²SCAN had the right sign for 0 of 2 guests that mechanical tests find to strengthen NiAl's boundaries, or for 2 of 2 with the guest left where the cut finds it. No other compound was checked.", "with_the_guest_in_its_lowest_form_on_or_just_under_either_face": {"form": "1.9 Å beyond the outermost plane of a face that ends in Al and Ni, with one Al site left empty on the other face", "r²SCAN": {"site_without_the_guest": {"neighbours": "5 Ni at a mean 2.47 Å and 3 Al at a mean 2.81 Å"}, "guest_to_neighbours_A": {"Al": [2.22], "Ni": [2.35]}, "largest_move_of_the_host_A": 0.14, "guest_Bader_charge_e": -0.78, "change_in_work_function_eV": 0.26, "segregation_energy_eV": -5.44}, "change_in_work_of_separation_eV_per_guest": {"r²SCAN": -4.69, "PBEsol": -4.05, "RPBE": -4.46}, "at_this_coverage": {"r²SCAN": {"J_m2": -0.94, "percent_of_the_clean_work": -24.0}}, "agreement": "The methods agree on the sign. In r²SCAN, PBEsol and RPBE it lowers the work of this parting, which may not be the easiest. They span 0.64 eV, or 14% of the largest."}, "with_the_guest_left_where_that_cut_finds_it": "the same form"}, "structure": {"about": "The lowest form at the boundary, relaxed in r²SCAN, in Å, from the guest outwards. The boundary is normal to z.", "cell": [[8.1, 4.96, 0.0], [-8.1, 4.96, 0.0], [0.0, 0.0, 25.951]], "atoms": "Cl 0.00 0.00 0.00; Ni 1.80 -0.66 1.31; Ni -0.43 -2.28 -0.09; Ni 1.68 1.12 -1.20; Al -0.44 0.18 2.46; Al 1.68 -1.48 -1.25; Ni -0.43 -0.64 -2.45; Al 1.68 1.93 1.24; Ni -0.41 2.85 -0.04; Ni -2.50 1.10 -1.20; Ni -2.62 -0.65 1.27; Al -0.44 1.90 -2.37; Al -2.48 -1.40 -1.19; Al -2.46 1.86 1.18; Ni -0.42 -2.28 2.50; Ni -0.41 2.67 2.45; Al 3.67 0.25 -0.10; Al 1.60 -3.11 1.22; Al 1.60 0.24 -3.54; Al -0.42 -3.08 -2.39; Ni 1.60 1.03 3.52; Al 1.61 3.55 -1.19; Al -2.43 -3.09 1.22; Al 1.61 -1.46 3.61; Ni 3.63 -2.20 -0.05; Al -2.44 0.24 -3.53; Ni 1.61 -3.90 -1.15; Ni 3.64 -0.59 -2.38; Ni -2.44 1.03 3.53; Al 3.68 0.22 2.53; Al -4.47 0.25 -0.10; Ni 1.60 -2.25 -3.56; Al -2.43 -1.45 3.60; Al -0.42 -4.70 -0.10; Ni 1.60 2.71 -3.54; Al 3.64 1.91 -2.37; Ni -0.42 1.05 -4.70; Ni -0.41 -0.65 4.78; Ni -2.44 -2.25 -3.54; Ni 3.64 -2.23 2.47; Al -0.42 -1.43 -4.73; Ni -0.42 4.36 -2.38; Ni -4.47 -2.21 -0.04; Ni -2.45 2.72 -3.54; Al -0.42 1.84 4.76; Ni -4.49 -0.59 -2.39; Al -4.50 0.22 2.52; Al 1.60 3.51 3.60; Al -4.46 1.89 -2.38; Ni 1.59 -3.93 3.58; Ni -4.45 -2.23 2.50; Al -0.41 -3.11 4.79; Ni 5.67 -0.62 1.21; Ni 5.66 1.09 -1.17; Al -0.42 3.53 -4.71; Al 5.66 -1.42 -1.18; Ni 3.63 1.05 -4.69; Ni 3.65 -0.64 4.80; Al 3.63 -1.42 -4.72; Ni -0.42 -3.92 -4.70; Ni 1.60 -0.58 -5.90; Al 1.61 0.20 5.92; Al 3.63 1.85 4.78; Al 1.61 1.89 -5.87; Ni -2.44 -0.58 -5.89; Al -2.44 0.20 5.92; Ni -0.42 4.30 4.79; Ni -4.48 1.05 -4.69; Ni 1.62 -2.29 5.95; Ni -4.47 -0.64 4.80; Al -2.45 1.89 -5.87; Ni -6.50 -0.60 1.20; Al -4.47 -1.42 -4.71; Al 5.66 0.24 -3.53; Ni 1.60 2.67 5.94; Al -4.46 1.86 4.77; Ni 5.67 1.03 3.59; Ni -2.44 -2.29 5.95; Al 1.60 -3.07 -5.88; Al 5.67 -1.46 3.59; Ni -2.43 2.67 5.94; Al -2.44 -3.07 -5.87; Al -0.42 0.23 -7.06; Ni -0.42 1.02 7.08; Al -0.41 -1.46 7.12; Al -6.50 0.23 -3.54; Ni -0.42 -2.25 -7.05; Ni -0.42 2.71 -7.04; Al 3.63 0.23 -7.05; Al -0.42 3.50 7.12; Ni 3.63 1.01 7.09; Al 7.68 0.18 2.51; Al 3.64 -1.46 7.12; Ni -0.42 -3.95 7.11; Ni 5.66 -0.58 -5.89; Al 5.66 0.19 5.94; Ni 3.63 -2.24 -7.05; Al -4.47 0.23 -7.05; Ni 3.63 2.72 -7.04; Ni 1.61 1.06 -8.19; Ni -4.46 1.01 7.09; Ni 1.61 -0.61 8.29; Al 1.61 -1.43 -8.22; Al -4.47 -1.46 7.12; Ni -2.44 1.06 -8.19; Al 1.61 1.86 8.27; Ni -2.44 -0.61 8.29; Al -2.45 -1.43 -8.22; Ni -6.49 -0.59 -5.89; Al -6.49 0.19 5.94; Al -2.44 1.87 8.27; Al 1.61 -3.09 8.27; Al 1.61 3.53 -8.21; Al -2.44 -3.09 8.27; Ni 1.61 -3.90 -8.20; Ni -0.42 -0.62 -9.42; Al -0.42 0.21 9.45; Al -0.42 1.87 -9.39; Ni -0.42 -2.26 9.45; Ni -0.42 2.70 9.45; Al -0.42 -3.09 -9.39; Ni 5.66 1.07 -8.20; Ni 5.66 -0.60 8.31; Al 5.66 -1.43 -8.21; Ni 3.63 -0.62 -9.42; Al 3.63 0.21 9.46; Al 3.63 1.87 -9.39; Ni 3.64 -2.27 9.45; Ni -0.42 4.34 -9.42; Al 7.68 0.23 -7.06; Ni -4.47 -0.62 -9.42; Al -4.46 0.21 9.46; Ni 3.63 2.70 9.45; Ni -6.49 -0.61 8.31; Al -4.47 1.87 -9.39; Al 1.61 0.21 -10.47; Al -2.44 0.21 -10.47; Ni 1.61 1.05 10.60; Al 1.61 -1.45 10.62; Ni 1.61 -2.30 -10.51; Ni -2.44 1.05 10.60; Ni 1.61 2.66 -10.51; Al -2.44 -1.44 10.62; Ni -2.44 -2.30 -10.51; Ni -2.44 2.66 -10.51; Al 1.61 3.51 10.62; Ni 1.61 -3.91 10.60; Ni -0.42 1.05 -11.77; Ni -0.42 -0.63 11.82; Al -0.42 -1.43 -11.77; Al 5.66 0.21 -10.47; Al -0.42 1.86 11.80; Ni 5.66 1.05 10.60; Al 5.66 -1.45 10.62; Al 7.68 0.21 9.46; Al -0.42 -3.09 11.80; Al -0.42 3.53 -11.77; Al -6.49 0.21 -10.47; Ni 3.63 1.05 -11.77; Ni 3.63 -0.63 11.83; Al 3.63 -1.43 -11.77; Ni -0.42 -3.91 -11.77; Al 3.63 1.86 11.80; Ni -0.42 4.33 11.83; Ni -4.47 1.05 -11.77; Ni -4.47 -0.63 11.83; Al -4.47 -1.44 -11.77; Al -4.47 1.86 11.80; Al 1.61 0.21 12.87; Al -2.44 0.21 12.87; Ni 1.61 -2.30 12.92; Ni 1.61 2.66 12.92; Ni -2.44 -2.30 12.92; Ni -2.44 2.66 12.92; Al 5.66 0.21 12.87; Al -6.49 0.21 12.87"}, "run_times": ["relaxations with the learned potential PET-MAD, which propose the guest's sites, 3 runs (128 to 176 atoms): 69 to 150 s each on 16 vCPUs (AMD EPYC, Intel Xeon).", "r²SCAN relaxation, 10 runs (128 to 176 atoms): 86 to 413 s each on 8 vCPUs (AMD EPYC).", "r²SCAN single point, with a search for lower electronic states, in the DFT code, 8 runs (128 to 176 atoms): 30 to 78 s each on one H200.", "r²SCAN single point, with a search for lower electronic states, in the DFT code (128 atoms): 48 s on one H100.", "PBEsol stresses of the perfect crystal, for its lattice, in the DFT code (2 atoms): 5 s on 16 vCPUs (AMD EPYC).", "PBEsol single point, with a search for lower electronic states, in the DFT code, 3 runs (128 to 176 atoms): 22 to 35 s each on one H100.", "PBEsol single point, with a search for lower electronic states, in the DFT code, 3 runs (128 to 176 atoms): 18 to 35 s each on one H200.", "RPBE stresses of the perfect crystal, for its lattice, in the DFT code (2 atoms): 7 s on 16 vCPUs (AMD EPYC).", "RPBE single point, with a search for lower electronic states, in the DFT code, 5 runs (128 to 176 atoms): 18 to 37 s each on one H200.", "RPBE single point, with a search for lower electronic states, in the DFT code (176 atoms): 23 s on one H100.", "r²SCAN relaxation, 3 runs (176 atoms): 12 to 24 s each on one H100.", "r²SCAN relaxation (176 atoms): 13 s on one H200."]}